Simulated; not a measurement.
{"formula": "TaFe2Al5", "space_group": "I4/mmm", "property": "magnetic moments under pressure", "method": {"name": "r²SCAN, from cells of slightly less and more volume with the shape and atoms relaxed, at 0 K", "program": "dft", "known_error": "In our tests of r²SCAN on three strongly magnetic metals, the net moment's fall with pressure was within 12% of the measured one in two of them, but three times too small in YFe₂, and in 29 crystals whose d ln m/d ln V was 1 or more, another meta-GGA found no magnetic order in half, and typically differed by a factor of two in the rest."}, "notes": ["The values leave out spin–orbit coupling.", "The remaining notes are on the crystal's structure and ground state.", "r²SCAN puts the magnetic metals Cr, Fe and Co too low in energy beside many of their compounds, so one that has been made can seem unstable, most of all where that element is among its competing phases.", "r²SCAN can give a metal moments that are too large, or that the real one lacks, and can choose the wrong order."], "caution": "Some of these results are doubtful; see the notes after them.", "values": {"log_moment_slope_with_log_volume": 1.79, "hydrostatic_bulk_modulus_GPa": 132}, "structure": {"cell": {"a": 3.885, "c": 14.912}, "sites": [["Ta", "2a", 0, 0, 0], ["Fe", "4e", 0, 0, 0.247], ["Al", "2b", 0, 0, 0.5], ["Al", "8g", 0, 0.5, 0.1403]], "relaxed_in": "r²SCAN", "starting_structure": "a calculated one from the Alexandria database"}, "ground_state": {"method": "r²SCAN", "program": "dft", "energy_above_hull_meV_per_atom": 60, "magnetic_order": "antiferromagnetic", "kind_of_order_is_decided_in_this_method": false}, "notes_on_the_results": {"notes": ["With 2% less and more volume (steps of 0.02 in ln V), and the shape and atoms relaxed, in the same magnetic order, the pressure changes by +2.76 and −2.54 GPa, which is a bulk modulus of 132 GPa. Each 1% of volume changes a by 0.29% and c by 0.42%.", "The integral of the spin density's size, which is 0.63 μB per atom, changes by −3.66% when squeezed and by +3.48% when stretched, so d ln m/d ln V is 1.79.", "Its elastic constants didn't settle whether the structure is mechanically stable, and these results are for it with its symmetry kept.", "The remaining notes are on the crystal's structure and ground state.", "The magnetic order is undecided, since the lowest states are too close to rank with confidence.", "In its magnetic order, a distortion strains the crystal by up to 1.2%, which is averaged out in the structure that is given."]}, "run_times": {"this_property": ["r²SCAN relaxation in a fixed cell, 6 runs (16 atoms, 400 k-points, spin-polarised): from 18 s (4 steps) to 53 s (3 steps) on 16 vCPUs, summing to 3.2 min."]}}